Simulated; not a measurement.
{"formula": "EuSc2O4", "space_group": "Fd-3m", "property": "relaxed structure and formation energy", "method": {"name": "r²SCAN", "program": "dft", "known_error": "On oxides and halides in our tests, it missed measured formation enthalpies by 0.07 eV per atom and volumes by 1% on average. Its competing phases and elements may have used any of our builds. Put on one zero, their energies agreed within 0.13 meV per atom in nine of ten, but about one magnetic run in fifty ended in another state."}, "notes": ["A learned potential took the relaxation's first steps, and DFT finished it. No distortion of lower symmetry was looked for, except any that an order of spins or orbitals brings, so the crystal may be unstable against one.", "The hull is built from a list of measured and predicted phases of these elements, in the same method. Most of those were relaxed by a learned potential and then loosely by DFT, which in a few left the potential's cell as it was.", "In our tests the cohesive energies of 22 transition metals missed by 0.4 eV per atom on average, and a compound carries its elements' errors in proportion.", "r²SCAN can make the volume of a compound of divalent Eu 5% too small.", "r²SCAN can choose the wrong magnetic order, or give one to a crystal that really has none."], "values": {"formation_energy_eV_per_atom": -3.607, "energy_above_hull_meV_per_atom": 45, "cohesive_energy_eV_per_atom": 6.69, "band_gap_eV": 0.2, "gap_is_direct": false, "least_direct_gap_eV": 0.26, "density_g_per_cm3": 5.2, "volume_Å3_per_atom": 13.95, "magnetic_order": "antiferromagnetic", "kind_of_order_is_decided_in_this_method": true, "net_moment_μB_per_formula_unit": 0.0, "dimensions_of_bonding": 3, "is_polar": false, "nearest_neighbours_Å": {"Sc–O": 2.14, "Eu–O": 2.3}, "neighbours": {"Eu": "4 O at 2.30 Å [EuO₄ tetrahedron]", "Sc": "6 O at 2.14 Å [ScO₆ octahedron, angles 80 to 100°]", "O": "3 Sc at 2.14 Å and 1 Eu at 2.30 Å"}, "shortest_distances_of_other_pairs_Å": {"Sc–Sc": 3.26, "Eu–Sc": 3.82, "Eu–Eu": 3.99}, "lowest_mixture_of_other_formulas": [{"formula": "Sc2O3", "space_group": "Ia-3", "share_of_atoms": 0.714, "formation_energy_eV_per_atom": -3.857, "structure_is_from": "the Materials Project"}, {"formula": "EuO", "space_group": "Fm-3m", "share_of_atoms": 0.286, "formation_energy_eV_per_atom": -3.03, "structure_is_from": "the Materials Project"}], "energy_above_that_mixture_meV_per_atom": 14}, "structure": {"origin_choice": 2, "cell": {"a": 9.21}, "sites": [["Eu", "8a", 0.125, 0.125, 0.125], ["Sc", "16d", 0.5, 0.5, 0.5], ["O", "32e", 0.2689, 0.2689, 0.2689]], "relaxed_in": "r²SCAN", "before_relaxation": {"source": "a calculated one from the Open Quantum Materials Database", "space_group": "Fd-3m", "origin_choice": 2, "cell": {"a": 9.14}, "sites": [["Eu", "8a", 0.125, 0.125, 0.125], ["Sc", "16d", 0.5, 0.5, 0.5], ["O", "32e", 0.2679, 0.2679, 0.2679]]}}, "notes_on_the_results": {"notes": ["Through its 4 O, Eu shares corners with 12 Sc. Through its 6 O, Sc shares edges with 6 Sc, and corners with 6 Eu.", "The formation energy is relative to distorted bcc Eu (antiferromagnetic in r²SCAN), hcp Sc (ferromagnetic in r²SCAN, unlike the real metal; the moments lower that metal by about 40 meV per Sc atom) and O₂ molecules.", "The crystal lies 45 meV per atom above another structure of this formula, one built by analogy with a form of EuY₂O₄, in space group Pnma. That structure has a formation energy of −3.652 eV per atom and 12.3 Å³ per atom, and is listed with 28 atoms in its primitive cell. On its own mesh of k-points, that structure's gap is 0.2 eV in r²SCAN (a full calculation may find another magnetic order, and a gap that differs by about 1 eV).", "The band gap is indirect, from W to Γ. The least direct gap lies at Γ. r²SCAN puts europium's filled 4f states too high, so the real gap may be much wider than r²SCAN's."]}, "run_times": {"relaxation_and_ground_state": ["The learned potential PET-OMat, first guess at the structure, which DFT may not use (14 atoms): 7 s on 4 vCPUs (AMD EPYC).", "r²SCAN single point, 6 runs (14 atoms, spin-polarised): from 8 s (5×5×5 k-mesh, light settings) to 37 s (8×8×8 k-mesh) on 4 vCPUs, summing to 1.8 min.", "r²SCAN single point, 3 runs (28 atoms, 64 k-points, spin-polarised, light settings): 8 to 13 s each on 16 vCPUs (AMD EPYC), summing to 33 s.", "r²SCAN relaxation (14 atoms, 6×6×6 k-mesh, spin-polarised, 5 steps): 9 s on 16 vCPUs (AMD EPYC).", "r²SCAN single point with band energies (14 atoms, 6×6×6 k-mesh, bands at 30 k-points, spin-polarised): 13 s on 16 vCPUs (Intel Xeon).", "r²SCAN single point with band energies (14 atoms, 6×6×6 k-mesh, bands at 16 k-points, spin-polarised): 32 s on 4 vCPUs (Intel Xeon).", "Together these used 25 vCPU-minutes."]}}